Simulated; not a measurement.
{"formula": "CsBr", "space_group": "Pm-3m", "property": "the band gap in LAK, TASK, mTASK or HLE17, semilocal stand-ins for a hybrid", "method": {"name": "a meta-GGA made for gaps, starting from the crystal as relaxed in r²SCAN+rVV10", "program": "VASP 6.6.1", "settings": {"functional": "TASK"}, "run_in": "TASK", "in_general": "Each meta-GGA is self-consistent on the ground state's structure and magnetic order, without spin–orbit coupling. In our tests against measured gaps, mean errors for s–p semiconductors and wide-gap insulators were: TASK +0.1 and −0.5 eV, mTASK +0.4 and +0.5, LAK −0.2 and −2.4, HLE17 −0.3 and −1.7, and r²SCAN −0.6 and −2.5. All were low for oxides with empty d shells, and TASK averaged −0.7 in oxides and fluorides. VASP gives the levels, and our own scripts find the band edges. Any check in GPAW calls Libxc through a wrapper of our own for LAK and HLE17, and makes some of its PAW files afresh."}, "structure": {"cell": {"a": 4.261}, "sites": [["Cs", "1a", 0, 0, 0], ["Br", "1b", 0.5, 0.5, 0.5]], "relaxed_in": "r²SCAN+rVV10", "starting_structure": "a measured one from the Crystallography Open Database"}, "values": {"band_gap_in_TASK_in_eV": 7.04, "excess_of_the_least_direct_gap_over_the_band_gap_in_TASK_in_eV": 0}, "notes_on_the_results": {"notes": ["Band gap in TASK, by VASP, on the structure that r²SCAN+rVV10 gave: 7.04 eV, direct, at Γ.", "Band gap in r²SCAN+rVV10 itself, by our DFT code in the ground state: 5.29 eV, direct, at Γ."]}, "run_times": {"this_calculation": ["VASP, TASK ground state and band-edge search (2 atoms, 108 k-points): 23 s on 16 vCPUs (AMD EPYC)."]}}